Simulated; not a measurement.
{"formula": "Mg2FeCoGe2", "space_group": "Ibam", "property": "plasma frequency and Fermi velocity", "method": {"name": "r²SCAN", "program": "The DFT code and BoltzTraP2 26.3.1", "known_error": "In our tests on 28 metals, its plasma frequencies missed the measured ones by 13% in the median and were mostly too high, most of all in the magnets Fe and FeSn, at 1.7 and 2.6 times the measured."}, "notes": ["BoltzTraP2 interpolated the bands from 1268 irreducible k-points. The sums over the Fermi surface are at 300 K, without spin–orbit coupling. The plasma frequency is Drude's, unscreened. All electrons are taken to have one mean free path λ, which isn't calculated. Correlations that make electrons heavier are left out.", "These are the figures of the magnetic order that is given, and can change much with that order.", "The remaining notes are on the crystal's structure and ground state.", "r²SCAN puts the magnetic metals Cr, Fe and Co too low in energy beside many of their compounds, so one that has been made can seem unstable, most of all where that element is among its competing phases.", "r²SCAN can give a metal moments that are too large, or that the real one lacks, and can choose the wrong order."], "values": {"plasma_frequency_eV": 2.18, "rms_fermi_velocity_1e5_m_per_s": 3.4, "resistivity_times_mean_free_path_1e-16_ohm_m2": 37.4, "lowest_plasma_frequency_eV": 1.75, "highest_plasma_frequency_eV": 2.41, "resistivity_times_mean_free_path_along_best_axis_1e-16_ohm_m2": 30.1, "resistivity_times_mean_free_path_along_worst_axis_1e-16_ohm_m2": 56.6, "spin_polarisation_of_current_percent": 50}, "structure": {"cell": {"a": 5.611, "b": 12.496, "c": 5.466}, "sites": [["Mg", "8j", 0.247, 0.3376, 0], ["Fe", "4a", 0, 0, 0.25], ["Co", "4b", 0.5, 0, 0.25], ["Ge", "8j", 0.2524, 0.1167, 0]], "relaxed_in": "r²SCAN", "starting_structure": "a calculated one from the Alexandria database"}, "ground_state": {"method": "r²SCAN", "program": "dft", "energy_above_hull_meV_per_atom": 80, "magnetic_order": "ferrimagnetic"}, "notes_on_the_results": {"notes": ["The plasma frequency is 2.41 eV along b, 2.31 along c and 1.75 along a, with a root mean square of 2.18.", "The resistivity times λ is 30.1 × 10⁻¹⁶ Ω m² along c, 34.1 along b and 56.6 along a, with a harmonic mean of 37.4.", "The mean plasma frequency is 1.89 eV for the majority spin and 1.08 eV for the minority spin, which add in squares. In these sums the two spins have 0.17 and 0.08 states per eV and atom, with root-mean-square velocities of 3.54 and 3.08 × 10⁵ m/s. With one relaxation time, the current's spin polarisation is 50%, in favour of the majority spin."]}, "run_times": {"this_property": ["r²SCAN single point with band energies, 8 runs (12 atoms, 480 k-points, spin-polarised): from 27 s (bands at 77 k-points) to 53 s (bands at 320 k-points) on 16 vCPUs (AMD EPYC), summing to 5.4 min.", "BoltzTraP2, band interpolation and Boltzmann transport, 4 runs (12 atoms, 10 bands): from 4 s (77 irreducible k-points) to 12 s (1,268 irreducible k-points) on 4 vCPUs (AMD EPYC), summing to 26 s.", "Together these used 88 vCPU-minutes."]}}